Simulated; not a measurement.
{"formula": "Ta2NiRuSn2", "space_group": "I-42d", "property": "piezoelectric response", "method": {"name": "r²SCAN, from the Berry phases and stresses of strained cells, the Born charges and the vibrations at Γ, at 0 K", "program": "dft", "known_error": "In our tests of r²SCAN on three crystals like wurtzite, d₃₃ was 2 to 20% from the measured one, and a soft crystal's coefficients, or those whose electrons' and atoms' parts largely cancel, can be much further off."}, "notes": ["The coefficients are the independent ones of one domain, in Voigt's notation, with x along a and y in the plane of a and b. e is for a held strain, and d for a free crystal. Both change sign in the inverted crystal.", "The values leave out spin–orbit coupling.", "The remaining notes are on the crystal's structure and ground state.", "In an intermetallic compound, boride, carbide or silicide of a transition metal, the gap in r²SCAN can be too wide as well as too narrow."], "values": {"largest_longitudinal_e_C_per_m2": 1.03, "largest_longitudinal_d_pC_per_N": 6.4, "largest_shear_d_pC_per_N": 11.2, "size_of_hydrostatic_d_pC_per_N": 0.0, "largest_longitudinal_g_mV_m_per_N": 23.1, "largest_thickness_coupling_k2_percent": 1.4, "largest_shear_thickness_coupling_k2_percent": 3.6, "largest_clamped_film_e31f_C_per_m2": 1.05, "largest_harvesting_figure_GPa": 4.0, "e_C_per_m2": {"e14": 0.89, "e36": 0.88}, "d_pC_per_N": {"d14": 11.2, "d36": 11.1}, "elastic_constants_GPa": {"C11": 283, "C12": 120, "C13": 118, "C33": 281, "C44": 79.6, "C66": 79.6}}, "structure": {"cell": {"a": 6.077, "c": 12.111}, "sites": [["Ta", "8d", 0.2524, 0.25, 0.125], ["Ni", "4a", 0, 0, 0], ["Ru", "4b", 0, 0, 0.5], ["Sn", "8d", 0.7621, 0.25, 0.125]], "relaxed_in": "r²SCAN", "starting_structure": "a calculated one from the Open Quantum Materials Database"}, "ground_state": {"method": "r²SCAN", "program": "dft", "energy_above_hull_meV_per_atom": 0, "magnetic_order": "none"}, "notes_on_the_results": {"notes": ["The longitudinal e is largest in size along (x, y, z) = (0.58, 0.58, 0.58), at +1.03 C/m². Of that, +0.42 comes from the electrons with the atoms held, and +0.61 from the atoms' shifts, to which the vibration at 237 cm⁻¹ (55% Ni, 22% Ru and 19% Sn, by kinetic energy) gives +0.64.", "A plate's most nearly longitudinal thickness vibration has a coupling k² of up to 1.4%, with the plate's normal along (x, y, z) = (0.58, 0.58, 0.58). Along it, the static permittivity with the cell held is 30.4, and the stiffness against stretching is 279 GPa. A shear thickness vibration's k² is up to 3.6%, with the normal along the lattice's [110]. Its motion is along (x, y, z) = (0.00, 0.00, 1.00), with an e of 0.89 C/m² in size and a stiffness at zero field of 79.6 GPa. The static permittivity along that normal is 30.2.", "In a film that its substrate holds in the plane, the transverse coefficient e₃₁,f, which is the charge on its faces for a stretch in the plane, is up to 1.05 C/m² in size, with the film's normal along (x, y, z) = (0.45, 0.45, 0.77). With that normal, e₃₁,f is −1.05 C/m² for a stretch along (x, y, z) = (0.71, −0.71, 0.00), against −0.50 for one across that. Of the −1.05, −0.43 comes from the electrons with the atoms held, and −0.62 from the atoms' shifts, to which the vibration at 233 cm⁻¹ (60% Ru and 31% Sn, by kinetic energy) gives −0.45. The harvesting figure e₃₁,f²/ε is up to 4.0 GPa, with the normal along (x, y, z) = (0.45, 0.77, 0.45), where the film's relative permittivity is 30.9.", "In size, the largest longitudinal d is 6.4 pC/N, along (x, y, z) = (0.58, 0.58, 0.58). The largest voltage coefficient g of a plate with electrodes on its faces, which is d over the free crystal's permittivity, both along its normal, is 23.1 mV m/N, along (x, y, z) = (0.58, 0.58, 0.57). The largest shear coefficient of any cut is 11.2 pC/N in size, with the field along a, and the shear in the plane normal to the field. The crystal isn't polar, so an equal pressure on all sides gives no polarisation."]}, "run_times": {"this_property": ["r²SCAN DFPT Γ-point phonons, permittivity and Born charges with their ground state (12 atoms, 200 k-points, further k-points of its own for the field's response): 2.8 min on 16 vCPUs (Intel Xeon).", "r²SCAN single point with Berry-phase polarisation (12 atoms, 8×8×8 k-mesh): 60 s on 4 vCPUs (Intel Xeon).", "r²SCAN single point with Berry-phase polarisation, 4 runs (12 atoms, 8×8×8 k-mesh): 42 to 66 s each on 16 vCPUs (Intel Xeon), summing to 3.6 min.", "Together these used 1.8 vCPU-hours."]}}